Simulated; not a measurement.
{"material": "Y₃Si₅ on ZnTe(001)", "family": "semiconductors under one contact", "design": {"semiconductor": "ZnTe", "face": "(001)", "contact": "Y3Si5"}, "name": "Y₃Si₅ on ZnTe(001)", "semiconductor": "ZnTe", "semiconductor_face": "(001)", "contact": "Y3Si5", "contact_structure": "AlB₂ type with ordered vacancies", "contact_space_group": "P-62m", "spin": "none, so any magnetic order is left out", "terminating_element": null, "segregated_element": null, "method": "Periodic cells of alternating semiconductor and contact, each with two interfaces and its own orientation of the contact, which takes the strain. The learned potential PET-MAD chose each cell's endings and arrangement. Our DFT code then relaxed all but the semiconductor's middle in r²SCAN (PAW, 480 eV). A barrier joins r²SCAN's Fermi level to the bulk's HSE06 band edges through the electrostatic potential in that middle, with spin–orbit coupling in the valence edge. It and the interface energy are means of the cell's two interfaces. The interface energy is against the bulk semiconductor and the strained contact, whose strain energy is the learned potential's, at the chemical potentials given, which are in the middle of any range that is left free, and against the pure element for any added atoms. That with no reservoir has each cell at the potentials that favour it least, of those that the two crystals allow. A relaxation has settled once its forces are under 0.12 eV/Å and the next step promises under 0.03 eV, or once they are under 0.35 eV/Å and two steps have gained under 0.03 eV.", "check_against_measurements": {"summary": "The calculated electron barriers were compared with 84 published values, for cleanly laid metals and a few silicides on 16 semiconductors, and their difference between two semiconductors under one contact was 0.42 eV off (root mean square), or 0.38 eV without two partly finished cases. Diamond, SiC, GaN and ZnO were then set aside, as their barriers had been 0.6 to 1.2 eV off in separate checks of changing the contact, and on the other eleven it was 0.30 eV off, against 0.58 eV for predicting none, with barriers that were 0.16 eV too low on average, and nearly 0.4 eV on ZnS, ZnTe and CdTe. The difference between two contacts on one III–V crystal was worse than predicting none, and so was that between two nitrides or other such compounds on Si or Ge. On Ge, counting a later comparison, six of the seven contacts that were calculated under 0.35 eV measure 0.49 to 0.60. The ordered alloys, InAs, GaSb, AlSb, AlP, BP, BAs, BeTe, CdSe, the polar faces of CdS, compound contacts on any of these but Si and Ge, hole barriers, interface energies and the effect of changing the face are unchecked.", "properties": {"electron barrier": {"bar": "missed, with an error in a change of 0.42 eV, against a bar of 0.40 and 1.50 for predicting no change, once two partly finished cases are counted", "least_change_taken_as_resolved": "0.45 eV"}}, "failed": {"a barrier's change between two contacts on one III–V crystal": "an error in a change of 0.22 eV, against a bar of 0.40 and 0.17 for predicting no change", "a barrier's change between two nitrides or other such compounds on Si or Ge": "an error in a change of 0.36 eV, against a bar of 0.40 and 0.26 for predicting no change"}}, "notes": ["with one cell, the barrier is that of the arrangement found, and another search could give a different one", "every interface is clean and at 0 K; the search lets the outer 3 to 4 Å of each crystal mix, which for a reactive metal can take up most or all of the contact, as that may be only 11 Å thick", "the search is short and can miss the lowest arrangement, and the barriers have no image lowering or band bending", "the k-mesh is shifted to leave out the zone's centre, so states at a band's very edge aren't sampled; a negative barrier means that the Fermi level lies in the band, and its size is rough", "VASP supplied the band edges' small steps from the k-mesh to the true extrema, and the spin–orbit shift"], "caution": "Some of these results are doubtful; see the notes after them.", "electron_barrier_eV": 0.76, "hole_barrier_eV": 1.2, "hse06_band_gap_eV": 1.96, "interface_energy_J_per_m2": 0.06, "interface_energy_with_no_reservoir_J_per_m2": 0.63, "values_are": "means over the cells", "cells_without_a_result": 0, "barrier_standard_error_eV": 0.31, "barrier_standard_error_is": "from the difference between a cell's two interfaces", "chemical_potentials_against_the_elements_eV": {"Zn": -0.57, "Te": -0.57, "Y": -0.96, "Si": -0.58}, "cells": [{"contact_face": "(10-10)", "contact_strains_percent": [3.9, -2.3], "area_angstrom2": 112.2, "formula": "Si52Te48Y36Zn42", "electron_barrier_eV": 0.76, "hole_barrier_eV": 1.2, "interface_energy_J_per_m2": 0.06, "rough_electron_barriers_at_the_semiconductors_upper_and_lower_faces_from_the_field_in_its_middle_eV": [1.07, 0.45], "k_mesh": [4, 2, 1], "largest_force_eV_per_angstrom": 0.082, "relaxation_settled": true, "thickest_mixed_layer_angstrom": 0.0, "contact_atoms": 88, "contact_atoms_over_3.6_angstrom_from_the_semiconductors": 71, "structure_from_the_learned_potential": {"lattice_angstrom": [[8.647, 0.0, 0.0], [0.0, 12.971, 0.0], [2.206, -1.159, 40.589]], "species": ["Si", "Si", "Si", "Si", "Y", "Y", "Si", "Si", "Y", "Y", "Si", "Si", "Si", "Si", "Si", "Si", "Y", "Y", "Y", "Y", "Te", "Te", "Te", "Te", "Te", "Te", "Zn", "Zn", "Zn", "Zn", "Zn", "Zn", "Te", "Te", "Te", "Te", "Te", "Te", "Zn", "Zn", "Zn", "Zn", "Zn", "Zn", "Te", "Te", "Te", "Te", "Te", "Te", "Zn", "Zn", "Zn", "Zn", "Zn", "Zn", "Te", "Te", "Te", "Te", "Te", "Te", "Zn", "Zn", "Zn", "Zn", "Zn", "Zn", "Te", "Te", "Te", "Te", "Te", "Te", "Zn", "Zn", "Zn", "Zn", "Zn", "Zn", "Te", "Te", "Te", "Te", "Te", "Te", "Zn", "Zn", "Zn", "Zn", "Zn", "Zn", "Te", "Te", "Te", "Te", "Te", "Te", "Zn", "Zn", "Zn", "Zn", "Zn", "Zn", "Te", "Te", "Te", "Te", "Te", "Te", "Y", "Y", "Y", "Y", "Si", "Si", "Si", "Si", "Si", "Si", "Si", "Si", "Y", "Y", "Y", "Y", "Y", "Y", "Y", "Y", "Si", "Si", "Si", "Si", "Si", "Si", "Si", "Si", "Y", "Y", "Y", "Y", "Si", "Si", "Si", "Si", "Si", "Si", "Si", "Si", "Si", "Si", "Si", "Si", "Y", "Y", "Y", "Y", "Y", "Y", "Y", "Y", "Si", "Si", "Si", "Si", "Si", "Si", "Si", "Si", "Y", "Y", "Y", "Y", "Si", "Si", "Si", "Si"], "cartesian_positions_angstrom": [[6.448, 11.92, -15.827], [2.124, 11.892, -15.803], [6.447, 5.394, -15.713], [2.124, 4.501, -13.89], [-0.04, 6.562, -13.859], [4.287, 6.563, -13.86], [2.119, 2.143, -13.7], [2.122, 8.677, -13.912], [4.303, 0.07, -13.985], [-0.056, 0.07, -13.983], [6.45, 8.586, -13.656], [6.442, 2.166, -13.723], [6.444, 10.961, -13.696], [2.121, 11.023, -13.652], [6.447, 4.536, -13.474], [2.126, 7.267, -11.93], [4.246, 9.883, -12.009], [-0.004, 9.884, -12.008], [0.023, 3.086, -11.924], [4.215, 3.082, -11.922], [4.173, 0.015, -10.885], [-0.165, 0.02, -10.885], [6.46, 8.585, -10.1], [2.136, 4.38, -9.969], [6.46, 4.28, -10.027], [2.135, 8.986, -9.872], [-0.037, 4.289, -8.424], [4.315, 4.29, -8.424], [8.462, 8.658, -8.375], [4.462, 8.658, -8.377], [4.37, 0.022, -8.383], [8.673, 0.021, -8.382], [4.328, 2.148, -6.89], [4.321, 6.478, -6.915], [4.334, 10.839, -6.906], [0.003, 2.146, -6.889], [-0.007, 6.478, -6.916], [8.645, 10.838, -6.907], [6.486, 10.809, -5.35], [6.486, 2.162, -5.35], [6.486, 6.486, -5.35], [2.162, 10.809, -5.35], [2.162, 2.162, -5.35], [2.162, 6.486, -5.35], [6.486, 12.971, -3.822], [6.486, 4.324, -3.822], [6.486, 8.647, -3.822], [2.162, 12.971, -3.822], [2.162, 4.324, -3.822], [2.162, 8.647, -3.822], [0.0, 8.647, -2.293], [0.0, 0.0, -2.293], [0.0, 4.324, -2.293], [4.324, 8.647, -2.293], [4.324, 0.0, -2.293], [4.324, 4.324, -2.293], [0.0, 10.809, -0.764], [0.0, 2.162, -0.764], [0.0, 6.486, -0.764], [4.324, 10.809, -0.764], [4.324, 2.162, -0.764], [4.324, 6.486, -0.764], [2.162, 6.486, 0.764], [2.162, 10.809, 0.764], [2.162, 2.162, 0.764], [6.486, 6.486, 0.764], [6.486, 10.809, 0.764], [6.486, 2.162, 0.764], [2.162, 8.647, 2.293], [2.162, 12.971, 2.293], [2.162, 4.324, 2.293], [6.486, 8.647, 2.293], [6.486, 12.971, 2.293], [6.486, 4.324, 2.293], [4.324, 4.324, 3.822], [4.324, 8.647, 3.822], [4.324, 0.0, 3.822], [8.647, 4.324, 3.822], [8.647, 8.647, 3.822], [8.647, 0.0, 3.822], [4.324, 6.486, 5.35], [4.324, 10.809, 5.35], [4.324, 2.162, 5.35], [8.647, 6.486, 5.35], [8.647, 10.809, 5.35], [8.647, 2.162, 5.35], [6.486, 2.166, 6.91], [6.485, 6.492, 6.852], [6.486, 10.794, 6.853], [2.162, 2.166, 6.91], [2.162, 6.493, 6.852], [2.161, 10.795, 6.853], [6.478, 8.64, 8.385], [2.159, 8.64, 8.384], [6.487, 12.914, 8.411], [2.15, 12.914, 8.411], [6.488, 4.384, 8.425], [2.158, 4.384, 8.424], [4.318, 8.638, 9.902], [8.642, 8.629, 9.891], [4.317, 12.781, 9.91], [8.641, 12.799, 9.942], [4.322, 4.518, 9.939], [8.646, 4.501, 9.954], [4.323, 2.156, 11.222], [-0.0, 2.16, 11.268], [4.316, 10.677, 11.619], [8.64, 10.654, 11.611], [4.322, 6.623, 11.661], [-0.002, 6.629, 11.648], [6.46, 8.661, 12.978], [2.177, 8.661, 12.979], [6.45, 2.167, 13.35], [2.199, 2.166, 13.351], [-0.0, 3.419, 14.86], [4.324, 3.382, 14.96], [0.003, 9.887, 14.793], [4.327, 9.857, 14.889], [4.323, 0.967, 15.044], [-0.0, 0.976, 14.917], [4.325, 7.483, 15.058], [0.002, 7.487, 14.901], [2.184, 5.45, 15.269], [6.464, 5.45, 15.274], [2.183, 11.917, 15.252], [6.465, 11.918, 15.255], [6.498, 8.672, 16.928], [6.496, 2.181, 17.051], [2.153, 8.671, 16.931], [2.153, 2.179, 17.053], [0.002, 10.751, 16.999], [0.002, 4.303, 17.042], [4.324, 10.776, 17.086], [4.322, 4.35, 17.112], [0.002, 0.104, 17.118], [0.003, 6.621, 17.137], [4.328, 0.178, 17.352], [4.329, 6.717, 17.406], [6.489, 11.816, 18.931], [6.458, 5.35, 18.985], [2.161, 11.817, 18.931], [2.192, 5.351, 18.984], [0.003, 9.644, 19.05], [0.002, 3.165, 19.073], [4.33, 9.257, 18.958], [4.328, 2.852, 19.004], [0.004, 0.811, 19.422], [0.004, 7.284, 19.443], [4.328, 0.329, 20.304], [4.326, 6.672, 20.625], [0.004, 11.197, 20.906], [0.004, 4.713, 20.923], [4.327, 10.908, 20.762], [4.325, 4.31, 20.939], [6.486, 2.224, 20.949], [6.477, 8.678, 20.921], [2.164, 2.223, 20.945], [2.174, 8.679, 20.92], [6.446, 11.87, 22.828], [6.495, 5.37, 22.855], [2.209, 11.869, 22.83], [2.16, 5.368, 22.858], [0.005, 0.791, 22.351], [0.006, 7.28, 22.393], [4.326, 1.079, 22.658], [4.329, 7.379, 22.933], [0.004, 3.159, 22.796], [0.002, 9.64, 22.744], [4.33, 3.416, 23.198], [4.325, 9.683, 22.754], [6.462, 2.149, 24.842], [6.483, 8.609, 24.786], [2.193, 2.149, 24.841], [2.169, 8.608, 24.788], [0.005, 13.087, 24.668], [0.002, 6.567, 24.712], [4.329, 13.019, 24.742], [4.33, 5.842, 24.834]]}, "structure_relaxed_in_r2scan": {"lattice_angstrom": [[8.647, 0.0, 0.0], [0.0, 12.971, 0.0], [2.206, -1.138, 40.568]], "species": ["Si", "Si", "Si", "Si", "Y", "Y", "Si", "Si", "Y", "Y", "Si", "Si", "Si", "Si", "Si", "Si", "Y", "Y", "Y", "Y", "Te", "Te", "Te", "Te", "Te", "Te", "Zn", "Zn", "Zn", "Zn", "Zn", "Zn", "Te", "Te", "Te", "Te", "Te", "Te", "Zn", "Zn", "Zn", "Zn", "Zn", "Zn", "Te", "Te", "Te", "Te", "Te", "Te", "Zn", "Zn", "Zn", "Zn", "Zn", "Zn", "Te", "Te", "Te", "Te", "Te", "Te", "Zn", "Zn", "Zn", "Zn", "Zn", "Zn", "Te", "Te", "Te", "Te", "Te", "Te", "Zn", "Zn", "Zn", "Zn", "Zn", "Zn", "Te", "Te", "Te", "Te", "Te", "Te", "Zn", "Zn", "Zn", "Zn", "Zn", "Zn", "Te", "Te", "Te", "Te", "Te", "Te", "Zn", "Zn", "Zn", "Zn", "Zn", "Zn", "Te", "Te", "Te", "Te", "Te", "Te", "Y", "Y", "Y", "Y", "Si", "Si", "Si", "Si", "Si", "Si", "Si", "Si", "Y", "Y", "Y", "Y", "Y", "Y", "Y", "Y", "Si", "Si", "Si", "Si", "Si", "Si", "Si", "Si", "Y", "Y", "Y", "Y", "Si", "Si", "Si", "Si", "Si", "Si", "Si", "Si", "Si", "Si", "Si", "Si", "Y", "Y", "Y", "Y", "Y", "Y", "Y", "Y", "Si", "Si", "Si", "Si", "Si", "Si", "Si", "Si", "Y", "Y", "Y", "Y", "Si", "Si", "Si", "Si"], "cartesian_positions_angstrom": [[6.449, 11.911, -15.809], [2.125, 11.894, -15.778], [6.448, 5.409, -15.724], [2.122, 4.486, -13.898], [-0.042, 6.568, -13.88], [4.291, 6.568, -13.881], [2.123, 2.14, -13.686], [2.123, 8.7, -13.899], [4.317, 0.076, -14.007], [-0.063, 0.076, -14.006], [6.447, 8.607, -13.651], [6.447, 2.15, -13.672], [6.447, 10.976, -13.663], [2.124, 11.042, -13.612], [6.447, 4.515, -13.517], [2.126, 7.28, -11.937], [4.228, 9.867, -12.033], [0.017, 9.866, -12.031], [0.045, 3.112, -11.924], [4.199, 3.111, -11.925], [4.139, 0.025, -10.874], [-0.162, 0.021, -10.873], [6.462, 8.52, -10.084], [2.14, 4.331, -9.911], [6.463, 4.302, -9.988], [2.136, 8.956, -9.852], [-0.054, 4.289, -8.414], [4.335, 4.289, -8.414], [8.465, 8.66, -8.407], [4.462, 8.66, -8.408], [4.377, 0.015, -8.392], [8.668, 0.014, -8.388], [4.33, 2.138, -6.875], [4.323, 6.481, -6.898], [4.334, 10.833, -6.898], [0.001, 2.139, -6.875], [-0.01, 6.482, -6.899], [8.644, 10.831, -6.897], [6.486, 10.809, -5.35], [6.486, 2.162, -5.35], [6.486, 6.486, -5.35], [2.162, 10.809, -5.35], [2.162, 2.162, -5.35], [2.162, 6.486, -5.35], [6.486, 12.971, -3.822], [6.486, 4.324, -3.822], [6.486, 8.647, -3.822], [2.162, 12.971, -3.822], [2.162, 4.324, -3.822], [2.162, 8.647, -3.822], [0.0, 8.647, -2.293], [0.0, 0.0, -2.293], [0.0, 4.324, -2.293], [4.324, 8.647, -2.293], [4.324, 0.0, -2.293], [4.324, 4.324, -2.293], [0.0, 10.809, -0.764], [0.0, 2.162, -0.764], [0.0, 6.486, -0.764], [4.324, 10.809, -0.764], [4.324, 2.162, -0.764], [4.324, 6.486, -0.764], [2.162, 6.486, 0.764], [2.162, 10.809, 0.764], [2.162, 2.162, 0.764], [6.486, 6.486, 0.764], [6.486, 10.809, 0.764], [6.486, 2.162, 0.764], [2.162, 8.647, 2.293], [2.162, 12.971, 2.293], [2.162, 4.324, 2.293], [6.486, 8.647, 2.293], [6.486, 12.971, 2.293], [6.486, 4.324, 2.293], [4.324, 4.324, 3.822], [4.324, 8.647, 3.822], [4.324, 0.0, 3.822], [8.647, 4.324, 3.822], [8.647, 8.647, 3.822], [8.647, 0.0, 3.822], [4.324, 6.486, 5.35], [4.324, 10.809, 5.35], [4.324, 2.162, 5.35], [8.647, 6.486, 5.35], [8.647, 10.809, 5.35], [8.647, 2.162, 5.35], [6.485, 2.165, 6.92], [6.486, 6.495, 6.867], [6.486, 10.797, 6.866], [2.162, 2.164, 6.92], [2.161, 6.496, 6.867], [2.162, 10.797, 6.866], [6.48, 8.647, 8.374], [2.166, 8.647, 8.375], [6.49, 12.921, 8.403], [2.155, 12.921, 8.403], [6.49, 4.376, 8.414], [2.16, 4.376, 8.414], [4.323, 8.643, 9.912], [8.646, 8.65, 9.894], [4.322, 12.776, 9.919], [8.646, 12.792, 9.948], [4.325, 4.517, 9.939], [8.649, 4.495, 9.959], [4.328, 2.156, 11.213], [0.004, 2.155, 11.267], [4.324, 10.691, 11.602], [8.648, 10.676, 11.601], [4.326, 6.609, 11.632], [0.003, 6.625, 11.605], [6.473, 8.64, 13.04], [2.18, 8.64, 13.04], [6.442, 2.163, 13.388], [2.214, 2.163, 13.388], [0.005, 3.365, 14.91], [4.329, 3.36, 15.008], [0.004, 9.804, 14.877], [4.328, 9.808, 14.949], [4.328, 0.927, 15.03], [0.004, 0.906, 14.854], [4.328, 7.448, 15.046], [0.004, 7.442, 14.874], [2.189, 5.449, 15.332], [6.467, 5.45, 15.332], [2.188, 11.88, 15.295], [6.468, 11.88, 15.295], [6.538, 8.663, 16.978], [6.528, 2.171, 17.106], [2.12, 8.664, 16.978], [2.129, 2.171, 17.106], [0.004, 10.759, 17.031], [0.004, 4.306, 17.047], [4.329, 10.782, 17.108], [4.328, 4.352, 17.144], [0.005, 0.078, 17.074], [0.005, 6.6, 17.107], [4.329, 0.182, 17.334], [4.329, 6.73, 17.383], [6.509, 11.837, 18.953], [6.474, 5.358, 19.007], [2.15, 11.837, 18.953], [2.184, 5.359, 19.007], [0.006, 9.696, 19.089], [0.005, 3.228, 19.098], [4.33, 9.248, 18.934], [4.329, 2.839, 18.994], [0.006, 0.883, 19.329], [0.005, 7.334, 19.376], [4.329, 0.244, 20.461], [4.329, 6.637, 20.65], [0.006, 11.224, 20.939], [0.006, 4.745, 20.956], [4.33, 10.842, 20.753], [4.33, 4.283, 20.937], [6.495, 2.218, 20.938], [6.472, 8.665, 20.932], [2.164, 2.218, 20.938], [2.187, 8.665, 20.932], [6.423, 11.875, 22.82], [6.491, 5.388, 22.863], [2.237, 11.875, 22.82], [2.169, 5.388, 22.863], [0.007, 0.798, 22.372], [0.006, 7.273, 22.365], [4.33, 1.123, 22.703], [4.33, 7.417, 22.921], [0.005, 3.171, 22.772], [0.005, 9.644, 22.73], [4.33, 3.439, 23.184], [4.329, 9.707, 22.765], [6.476, 2.167, 24.809], [6.471, 8.632, 24.775], [2.182, 2.167, 24.808], [2.189, 8.632, 24.775], [0.006, 13.099, 24.681], [0.007, 6.598, 24.702], [4.33, 13.038, 24.75], [4.33, 5.909, 24.83]]}}], "notes_on_the_results": {"notes": ["in cell 1 the two interfaces together are rich in the semiconductor's anions, as the search could choose among a face's endings and add atoms; a real contact with fewer to draw on could have another barrier", "the search could add or remove atoms at the chemical potentials given, as if from a reservoir, and the interface energy includes what that gained; had the two crystals been their only source, with pure elements left over, the same cells would give 0.63 J/m², or less if those elements reacted in turn", "the calculated gap is 0.2 to 0.4 eV narrower than the measured one"]}, "run_times": ["structure search with the learned potential PET-MAD (178 atoms): 678 s on 16 vCPUs (AMD EPYC).", "r²SCAN relaxation in our DFT code (178 atoms): 259 s on 16 vCPUs (AMD EPYC).", "r²SCAN single point in our DFT code (178 atoms): 171 s on 60 vCPUs (AMD EPYC)."]}